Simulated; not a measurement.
{"formula": "Tb2TiO5", "space_group": "Pnma", "property": "effective masses", "method": {"name": "r²SCAN without spin–orbit coupling or phonons, as the bare bands' conductivity masses, averaged over each edge's carriers at 300 K", "program": "Our DFT code and BoltzTraP2 26.3.1", "known_error": "We have no test with 4f electrons in the core, and in our tests against HSE06 with spin–orbit coupling, r²SCAN's mean masses were 8% off for the electrons of 12 semiconductors and 13% off for the holes of nine, which were mostly too light."}, "notes": ["A carrier's mass is the harmonic mean over directions.", "The distance to the next band is the least at one k-point, among the states within 0.1 eV of the edge.", "Real 4f levels, which are left out, can lie within the gap, and then take the place of a band edge.", "Values are capped at 50 mₑ. A heavier mass is only rough, and the interpolation's noise can make it far too light.", "Coordinates of k are in the reciprocal axes of the conventional cell.", "The remaining notes are on the crystal's structure and ground state.", "Tb is calculated as trivalent, with its 4f electrons held in the core, so their moment and levels are left out. Its PAW file is pslibrary's, regenerated with an added f projector that was set by agreement with VASP.", "Tb's filled 4f level can really lie above the anions' bands, and narrow the gap greatly.", "The gap in r²SCAN is usually too narrow, unless a real 4f level lies inside it."], "caution": "The crystal's structure or ground state is in some doubt; see the notes after the results.", "structure": {"cell": {"a": 10.381, "b": 3.704, "c": 11.275}, "sites": [["Tb", "4c", 0.1145, 0.25, 0.2233], ["Tb", "4c", 0.1367, 0.25, 0.5558], ["Ti", "4c", 0.1745, 0.25, 0.8802], ["O", "4c", 0.008, 0.25, 0.8455], ["O", "4c", 0.2238, 0.25, 0.0419], ["O", "4c", 0.257, 0.25, 0.7298], ["O", "4c", 0.2643, 0.25, 0.3829], ["O", "4c", 0.4933, 0.25, 0.1049]], "relaxed_in": "r²SCAN", "starting_structure": "a calculated one from the Materials Project"}, "values": {"electron_mass_mₑ": 2.5, "electron_masses_by_direction_mₑ": {"along b": 1.6, "along c": 1.8, "along a": "over 50"}, "electron_density_of_states_mass_mₑ": 5.0, "effective_density_of_conduction_states_at_300_K_per_cm3": 2.8e+20, "conduction_bottom_at": "Γ", "distance_to_the_next_conduction_band_eV": 0.0, "hole_mass_mₑ": 2.2, "hole_masses_by_direction_mₑ": {"along b": 1.5, "along c": 1.5, "along a": "over 50"}, "hole_density_of_states_mass_mₑ": 6.9, "effective_density_of_valence_states_at_300_K_per_cm3": 4.5e+20, "valence_top_at": "near k = (0.37, 0.36, 0)", "distance_to_the_next_valence_band_eV": 0.0}, "ground_state": {"method": "r²SCAN", "program": "our DFT code", "energy_above_hull_meV_per_atom": 0, "magnetic_order_without_4f_moments": "none"}, "notes_on_the_results": {"notes": ["Electrons, whose edge lies at Γ: 1.58 mₑ along b, 1.82 along c and 320 along a, with a harmonic mean of 2.53. Their density-of-states mass, with all bands and valleys, is 4.97 mₑ. At the edge's own wavevector, the next band lies 0.01 eV higher. Among the states within 0.1 eV of the edge, that vertical distance falls to zero.", "Holes, whose edge lies at a point near k = (0.37, 0.36, 0): 1.46 mₑ along b, 1.48 along c and 66 along a, with a harmonic mean of 2.18. Their density-of-states mass, with all bands and valleys, is 6.88 mₑ. At the edge's own wavevector, the next band lies 0.01 eV lower. Among the states within 0.1 eV of the edge, that vertical distance falls to zero.", "The remaining notes are on the crystal's structure and ground state.", "Learned potentials relaxed some other structures of this formula and put them higher, and DFT didn't calculate them, so one may still be lower."]}, "run_times": {"this_property": ["Our DFT code, r²SCAN single point with band energies, 6 runs (32 atoms, 24 k-points): from 12 s (bands at 32 k-points) to 88 s (bands at 320 k-points) on 16 vCPUs (AMD EPYC), summing to 4.2 min.", "Our DFT code, r²SCAN single point with band energies (32 atoms, 24 k-points, bands at 2 k-points): 17 s on 4 vCPUs (AMD EPYC).", "BoltzTraP2, band interpolation and Boltzmann transport (32 atoms, 13 bands, 523 irreducible k-points): 16 s on 4 vCPUs (AMD EPYC).", "Together these used 70 vCPU-minutes."]}}